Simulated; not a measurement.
{"material": "bilayer Zr₂AsTe₂", "family": "van der Waals bilayers", "design": {"layer": "Zr2AsTe2"}, "joint": "bilayer Zr₂AsTe₂", "method": "Two layers in vacuum, at 0 K, with their atoms and lattice relaxed in r²SCAN+rVV10 (PAW, 500 eV, and 700 eV for the lattice). They are also pressed up to 1.2 Å closer and relaxed again, and the lower minimum is kept. Stiffnesses are those between the layers' centres of mass, with each plane of atoms free to move as a whole, and that for shear is the mean of two directions. The parted layers keep the joint's lattice. Where a crystal has two unlike gaps that alternate, only one is calculated. Band gaps are found on a k-mesh, where any spin–orbit shift is r²SCAN's, and any shift to HSE06 is interpolated from a mesh that may be coarser. Energies and forces have no spin–orbit coupling or dipole correction. No other stacking, magnetic order or charge-density wave is sought.", "check_against_measurements": {"summary": "Against the shear modes of few-layer graphene, hBN and 18 stacks of chalcogenides, measured by Raman scattering or pump and probe, the mean shear stiffness was 38% off in a change between two of them, and it met the check's bar only without Bi₂Te₃ (Zhao et al., 2014), which had been set aside beforehand. It was too low in every case, and by 26 to 62% in the tellurides, among them MnBi₂Te₄ (Bartram et al., 2022), the only magnet or ternary, and one crystal's softer direction was threefold off (Froehlicher et al., 2017). Against breathing modes the normal stiffness was too low in 17 of 20 crystals, and most of its error is from Bi₂Te₃ and MnBi₂Te₄, whose measurements others contradict. The gap was 0.15 Å wider on average than 26 bulk crystals' (Crystallography Open Database), or 0.08 Å without the four whose outermost atoms are pnictogens. The work of separation missed its bar, and at 0.19 J/m² off in a change did no better than predicting none.", "properties": {"shear stiffness": {"bar": "met", "least_change_taken_as_resolved": "40%"}, "normal stiffness": {"bar": "missed, with an error in a change of 76% on all 20 crystals, against a bar of 28%, and 104% for predicting no change", "least_change_taken_as_resolved": "80%"}, "gap between the layers": {"bar": "missed, with an error in a change of 0.33 Å, against a bar of 0.15, and 0.64 for predicting no change", "least_change_taken_as_resolved": "0.35 Å"}}, "failed": {"work of separation": "an error in a change of 0.19 J/m², against a bar of 0.10 and 0.19 for predicting no change"}}, "start": "The layers began as they lie in a library's structure of the crystal, which a learned potential had relaxed. The library doesn't list that structure as measured. Their gap began at 3.64 Å. Once relaxed, they were pressed 1.2 Å closer and relaxed again, which led to the same energy, within 0.002 J/m².", "spins": "The calculation has no spin polarisation.", "k_mesh": [16, 16], "values": {"normal_stiffness_GPa_per_nm": 52.3, "breathing_mode_per_cm": 21.3, "breathing_mode_share_of_rigid_motion": 1.0, "shear_stiffness_GPa_per_nm": 19.3, "shear_modes_per_cm": [13.0, 13.0], "gap_between_outermost_nuclei_angstrom": 3.246, "nearest_atoms": "Te–Te", "nearest_distance_angstrom": 3.95, "work_of_separation_J_per_m2": 0.359, "rigid_pull_angstrom_and_J_per_m2": [[-0.369, 0.0542], [-0.189, 0.0121], [-0.009, 0.0], [0.171, 0.0072], [0.351, 0.0259], [0.531, 0.0509], [0.711, 0.0785], [0.891, 0.1065], [1.071, 0.1332]], "one_layer_as_it_lies_in_the_joint": {"method": "r²SCAN+rVV10 without spin–orbit coupling", "band_gap_eV": 0}, "bilayer": {"method": "r²SCAN+rVV10 without spin–orbit coupling", "band_gap_eV": 0}}, "structure_before_relaxing": {"lattice_angstrom": [[3.9239, 0.0, 0.0], [-1.962, 3.3982, 0.0], [0.0, 0.0, 32.4]], "symbols": ["Zr", "Zr", "Te", "As", "Te", "Zr", "Zr", "Te", "As", "Te"], "positions_angstrom": [[0.0, 0.0, 9.511], [1.962, 1.133, 12.539], [1.962, 1.133, 7.667], [0.0, 2.265, 11.025], [0.0, 0.0, 14.382], [1.962, 1.133, 19.861], [0.0, 2.265, 22.889], [0.0, 2.265, 18.018], [0.0, 0.0, 21.375], [1.962, 1.133, 24.733]], "layer": [0, 0, 0, 0, 0, 1, 1, 1, 1, 1]}, "structure": {"lattice_angstrom": [[3.9016, 0.0, 0.0], [-1.9508, 3.3789, 0.0], [0.0, 0.0, 32.4]], "symbols": ["Zr", "Zr", "Te", "As", "Te", "Zr", "Zr", "Te", "As", "Te"], "positions_angstrom": [[0.0, 0.0, 9.703], [1.951, 1.126, 12.75], [1.951, 1.126, 7.867], [0.0, 2.253, 11.225], [0.0, 0.0, 14.582], [1.951, 1.126, 19.659], [0.0, 2.253, 22.706], [0.0, 2.253, 17.827], [0.0, 0.0, 21.184], [1.951, 1.126, 24.542]], "layer": [0, 0, 0, 0, 0, 1, 1, 1, 1, 1]}, "run_times": ["r²SCAN+rVV10 relaxation of the lattice in the DFT code, 2 runs (10 atoms): 56 to 152 s each on 16 vCPUs (AMD EPYC).", "r²SCAN+rVV10 relaxation (10 atoms): 7 s on 16 vCPUs (AMD EPYC).", "r²SCAN+rVV10 relaxation, 2 runs (5 atoms): 81 s each on 4 vCPUs (AMD EPYC).", "r²SCAN+rVV10 single points, 6 runs (10 atoms): 85 to 463 s each on 16 vCPUs (AMD EPYC).", "r²SCAN+rVV10 band edges, 2 runs (5 to 10 atoms): 5 to 27 s each on 16 vCPUs (AMD EPYC, Intel Xeon)."]}